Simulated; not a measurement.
{"formula": "GeS", "space_group": "Pnma", "property": "point defect", "of": {"defect": "Ge vacancy"}, "method": {"name": "r²SCAN+rVV10 supercell at one k-point, searched from several starting structures in PBEsol, corrected for its size, and set against HSE06's band edges", "program": "VASP 6.6.1, with our DFT code for the band edges and the permittivity, and pydefect 0.10.1 for the correction", "known_error": "This sort of defect wasn't checked systematically, but donors' levels deeper than 0.1 eV were 0.4 eV from measured ones on average, and anion vacancies' 0.6 eV; formation energies were 0.5 eV off for Schottky and Frenkel pairs, nearly all in halides, and a like calculation of neutral oxygen vacancies was 0.8 eV off."}, "notes": ["Charges from +2 to −2 were calculated, in a supercell of 48 atoms whose images lie 9.6 Å apart. There, at one mean-value k-point, away from Γ, VASP relaxed 23 defect structures with PBEsol, and then, with r²SCAN+rVV10, the best at each charge that the defect held. A relaxation stops, often at its first step in the second functional, once it is predicted to gain under 4 meV more in the first or 8 meV in the second, and that gain is counted. One that runs out of steps may have up to 50 meV left. The size correction (after Kumagai and Oba) uses a static permittivity of 16 to 20 by axis.", "The remaining notes are on the crystal's structure and ground state.", "The gap in r²SCAN+rVV10 is typically 20 to 30% too narrow, by our tests."], "caution": "Some of these results are doubtful; see the notes after them.", "values": {"host_band_gap_eV": 1.69, "stable_charges": [0, -1, -2], "transition_levels": [{"charges": "0/-1", "above_valence_band_eV": 0.17, "below_conduction_band_eV": 1.51}, {"charges": "-1/-2", "above_valence_band_eV": 0.25, "below_conduction_band_eV": 1.44}], "formation_energy_with_fermi_level_at_valence_band_top_eV": {"+2": 1.86, "+1": 2.61, "0": 1.75, "-1": 1.92, "-2": 2.17}, "formation_energy_with_fermi_level_in_mid_gap_eV": 0.48, "growth_for_these_energies": {"favours_the_defect": "most", "chemical_potentials_from_elements_at_0_K_eV": {"Ge": 0.0}, "in_equilibrium_with": ["the phases into which the crystal would decompose, in its place", "elemental Ge"]}, "unpaired_electrons": {"0": 0, "-1": 1, "-2": 0}}, "structure": {"cell": {"a": 10.573, "b": 3.605, "c": 4.424}, "sites": [["Ge", "4c", 0.1244, 0.25, 0.1302], ["S", "4c", 0.3476, 0.25, 0.9902]], "relaxed_in": "r²SCAN+rVV10", "starting_structure": "a measured one from the Crystallography Open Database"}, "ground_state": {"method": "r²SCAN+rVV10", "program": "our DFT code", "energy_above_hull_meV_per_atom": 20, "magnetic_order": "none"}, "notes_on_the_results": {"notes": ["Aligned by the mean electrostatic potential, HSE06's valence-band top lies 0.20 eV below r²SCAN+rVV10's, and its conduction-band bottom 0.21 eV above r²SCAN+rVV10's, whose gap is 1.28 eV with the supercell's settings. Unless it is said below, a deep level stays put while those edges move, so its depth changes by that edge's shift.", "No positive state was found to be stable in the gap (though the crossing (+2/0) lies only 0.06 eV inside the valence band). At a charge of −1 the hole has a wide orbital made of the band's own states, so that hole's energy is counted from the valence-band top, and moves with it from r²SCAN to HSE06.", "At a charge of −2, its 3 nearest S (at first 2.43 Å away) move by under 0.05 Å on average. At a charge of −1, with one unpaired electron and 33% of the atoms' spin on four S, its 3 nearest S (at first 2.43 Å away) move by up to 0.2 Å inwards. At a charge of 0, its 3 nearest S (at first 2.43 Å away) move by up to 0.2 Å outwards and 0.4 Å inwards, and two S have formed a bond of 2.15 Å.", "At a charge of +2 it or the atoms near it can rearrange, but the best such structure that was found misses being stable by 0.11 eV where it comes nearest: one S atom nearby moves 2.2 Å, into the empty site, and then has 2 S at 2.08 Å.", "These energies put the crystal 20 meV per atom above its competing phases of other formulas, which is within the functional's error, so it is taken as level with them, which narrows the chemical potentials' range or fixes them.", "The following capture's numbers are only for information, and aren't settled, since a carrier has a wide orbital, which so small a cell confines. At a charge of −1 the defect can capture an electron from the conduction-band bottom, which frees 1.44 eV. The atoms then move, by 3.0 amu^½ Å in mass-weighted distance, and give 0.13 eV to phonons, so the emission peaks at 1.31 eV. Of that relaxation, 0.07 eV is the correction for the cell's size, mostly for the ions' polarisation beyond it. The motion and its forces are only those within the cell. They relax too little within the cell for the phonons' energy to be told from noise, but by a classical estimate the band is 0.19 eV wide at half its height at 300 K. As it came, that energy is 20 meV, for a Huang–Rhys factor of 6.5, which is only for information. The two states' parabolas cross 3.2 eV up, which is the classical barrier to capture without light. Any error in HSE06's gap passes into these energies.", "At a charge of +2 at least one starting structure didn't settle, or rearranged the whole cell, and is left out. At a charge of 0 or above, the vacancy's holes can bond the anions around it in many ways. So further starting structures brought those anions together, or moved one towards the empty site. The most promising new structures, if any, were also relaxed in r²SCAN+rVV10, and count where it finds them clearly lower. A still lower one isn't ruled out.", "With the Fermi level less than 0.60 eV below the conduction-band bottom its energy is below zero, so it would form until it had pushed the Fermi level back.", "The charge −1 is stable by only 0.04 eV, which is within this method's error, so it may not be stable at all. Only the nearest neighbours are listed, so longer bonds may be left out."]}, "run_times": {"this_property": ["Our DFT code, r²SCAN single point, 2 runs (8 atoms): 4 s (60 k-points) and 7 s (240 k-points) on 4 vCPUs (AMD EPYC).", "Our DFT code, r²SCAN single point with band energies, 3 runs (8 atoms): from 4 s (60 k-points, bands at 14 k-points) to 10 s (60 k-points, bands at 100 k-points) on 4 vCPUs (AMD EPYC), summing to 21 s.", "Our DFT code, HSE06 single point with band energies (8 atoms, 96 k-points, bands at 3 k-points): 56 s on 16 vCPUs (AMD EPYC).", "Our DFT code, r²SCAN DFPT Γ-point phonons, permittivity and Born charges with their ground state (8 atoms, 120 k-points, 576-point k-mesh for the density and further k-points of its own for the field's response): 55 s on 16 vCPUs (AMD EPYC).", "pydefect, finite-size charge corrections, 22 runs: 2 to 4 s each on 4 vCPUs, summing to 63 s.", "Its runs, timed or not, include those on the perfect crystal, and any on an element, but not those behind its hull of competing phases."]}}